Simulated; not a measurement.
{"material": "amorphous La₀.₈P₀.₂O₁.₇ on 4H-SiC", "family": "amorphous insulators on GaN and silicon carbide", "design": {"channel": "4H-SiC", "host": "La", "guest": "P", "share": 0.2, "nitrogen": 0}, "what": "one cell of amorphous La₀.₈P₀.₂O₁.₇", "formula": "La29O61P7", "method": "Quenched from the melt with the learned potential PET-MAD, which also gave the vibrations, and relaxed with its cell in r²SCAN (our DFT code). The gap with vibrations is from one snapshot, so its difference from the gap at rest is noisy. A gap is at Γ. It passes over one filled level for every 20 anions, and up to as many empty ones that are spread over fewer than ten atoms. The optical permittivity is from r²SCAN in VASP.", "check_against_measurements": {"summary": "Barriers for holes were compared with 18 photoemission values from three groups, mostly of simple oxides on GaN. A change of insulator within one group's values was 0.63 eV off, against 1.03 eV for predicting no change, but among the metal oxides alone it was hardly better than predicting no change. Barriers for electrons failed the same check (1.6 eV off, no better than no change), and oxynitrides, the interface's own dipole and the other properties are unchecked.", "properties": {"barrier for holes": {"bar": "missed, with an error in a change of 0.63 eV, where 0.5 was allowed and predicting no change gives 1.03", "least_change_taken_as_resolved": "0.65 eV"}}, "failed": {"barrier for electrons": "an error in a change of 1.63 eV, against a bar of 0.50 and 1.60 for predicting no change"}}, "known_limit": "Against 12 measured cases on GaN and SiC, ten of this method's conduction edges were within about 0.8 eV, as often high as low. MgO's was about 3 eV too low, and that of an oxide of Al and Ti 1.5 eV too high. So a change in the barrier for electrons between insulators was no better than predicting none.", "caveats": ["By our own rule, a cell is partly crystallised if its cations' strongest Bragg peak is over half a perfect crystal's. Glassy ones have 0.15 to 0.4 of it, and some lie between.", "The hybrid's gaps of these glasses can miss those of real films by about 2 eV either way. Silica's is 9.9 eV against a measured 8.9 (Afanas'ev and Stesmans, 2000), and MgO's barriers on GaN are 2.3 eV for holes and 0.1 for electrons, against a measured 1.2 and 2.8 (Supardan and colleagues, 2019)."], "quench_ps": 13.8, "partly_crystallised": false, "density_g_cm3": 5.672, "optical_permittivity_zz": 3.806, "gap_ev": {"r2scan": 4.331, "hse06": 5.383, "dielectric_dependent_pbe0": 6.242, "dielectric_dependent_pbe0_with_vibrations": 5.84}, "cations": {"La": {"anions_around": 7.034, "median_bond_angstrom": 2.511}, "P": {"anions_around": 4.0, "median_bond_angstrom": 1.542}}, "largest_force_left_ev_angstrom": 0.027, "structure_from_learned_potential": {"lattice_angstrom": [[11.474, 0.0, 0.0], [0.0, 11.474, 0.0], [0.0, 0.0, 11.474]], "sites_fractional": [["O", 0.5148, 0.8951, 0.6497], ["O", 0.7961, 0.0222, 0.9766], ["O", 0.0773, 0.3656, 0.8074], ["O", 0.9708, 0.5169, 0.9294], ["La", 0.6663, 0.8823, 0.0411], ["P", 0.9568, 0.4138, 0.8452], ["O", 0.1113, 0.3595, 0.1001], ["La", 0.3718, 0.8833, 0.473], ["La", 0.8627, 0.1486, 0.411], ["O", 0.9269, 0.5608, 0.4715], ["O", 0.3226, 0.2234, 0.88], ["La", 0.7793, 0.0296, 0.7665], ["O", 0.859, 0.8144, 0.162], ["O", 0.1626, 0.8654, 0.445], ["O", 0.4249, 0.8057, 0.8294], ["La", 0.0168, 0.9075, 0.5953], ["P", 0.5372, 0.8204, 0.7577], ["O", 0.2823, 0.1609, 0.4538], ["La", 0.2177, 0.7378, 0.7855], ["P", 0.8397, 0.9042, 0.2593], ["O", 0.6096, 0.5617, 0.1263], ["O", 0.3519, 0.9532, 0.2792], ["La", 0.1848, 0.5555, 0.0454], ["O", 0.8265, 0.3957, 0.1472], ["La", 0.8327, 0.6783, 0.7597], ["La", 0.6665, 0.3537, 0.8461], ["P", 0.2724, 0.6084, 0.5393], ["O", 0.5412, 0.3927, 0.6665], ["La", 0.5826, 0.1989, 0.5681], ["O", 0.7399, 0.6608, 0.52], ["O", 0.2674, 0.6965, 0.1779], ["O", 0.4931, 0.7715, 0.076], ["O", 0.2311, 0.1857, 0.1618], ["La", 0.5469, 0.5618, 0.5501], ["La", 0.6433, 0.3927, 0.25], ["La", 0.1066, 0.7308, 0.2956], ["P", 0.7963, 0.5652, 0.4423], ["O", 0.5218, 0.7544, 0.422], ["La", 0.5272, 0.0713, 0.2562], ["O", 0.1893, 0.2454, 0.6371], ["O", 0.881, 0.3131, 0.8943], ["La", 0.6818, 0.8742, 0.4908], ["La", 0.979, 0.4272, 0.2811], ["La", 0.4557, 0.6526, 0.2462], ["La", 0.5127, 0.6068, 0.9444], ["O", 0.7124, 0.1956, 0.2732], ["O", 0.0175, 0.7716, 0.7704], ["O", 0.4836, 0.0301, 0.0382], ["O", 0.2399, 0.9788, 0.8953], ["O", 0.4952, 0.4882, 0.3711], ["O", 0.8789, 0.8633, 0.3814], ["O", 0.4809, 0.4122, 0.9055], ["O", 0.027, 0.0646, 0.4792], ["O", 0.7461, 0.0825, 0.5644], ["O", 0.6188, 0.8948, 0.836], ["La", 0.1492, 0.0363, 0.3195], ["La", 0.43, 0.0525, 0.8428], ["O", 0.3527, 0.4614, 0.15], ["O", 0.1519, 0.615, 0.596], ["La", 0.8178, 0.5908, 0.0764], ["O", 0.7852, 0.5838, 0.3101], ["O", 0.8984, 0.0201, 0.2298], ["O", 0.4708, 0.26, 0.2584], ["O", 0.1575, 0.7509, 0.9715], ["O", 0.632, 0.272, 0.0355], ["O", 0.324, 0.484, 0.5574], ["O", 0.0198, 0.5951, 0.1695], ["O", 0.2379, 0.0305, 0.6329], ["O", 0.5921, 0.7018, 0.7316], ["O", 0.6118, 0.1591, 0.762], ["O", 0.0526, 0.1566, 0.0306], ["O", 0.9303, 0.3212, 0.4568], ["O", 0.3921, 0.1803, 0.6432], ["O", 0.8231, 0.766, 0.9409], ["O", 0.1418, 0.4327, 0.3953], ["O", 0.7233, 0.4543, 0.4701], ["La", 0.1289, 0.1417, 0.8335], ["La", 0.9958, 0.8743, 0.9721], ["O", 0.279, 0.6414, 0.4102], ["O", 0.0273, 0.2157, 0.2365], ["O", 0.8964, 0.4602, 0.7322], ["La", 0.323, 0.3791, 0.3427], ["O", 0.1154, 0.8966, 0.174], ["La", 0.8188, 0.195, 0.0882], ["La", 0.3044, 0.8807, 0.0796], ["P", 0.1089, 0.2296, 0.128], ["La", 0.3477, 0.3876, 0.757], ["O", 0.9841, 0.0195, 0.7765], ["O", 0.3541, 0.6923, 0.6071], ["O", 0.7038, 0.9242, 0.2659], ["O", 0.5303, 0.0284, 0.4525], ["La", 0.0496, 0.4116, 0.5757], ["O", 0.7048, 0.5502, 0.8931], ["O", 0.8122, 0.8597, 0.652], ["P", 0.2722, 0.1517, 0.5862], ["La", 0.4221, 0.2866, 0.0555], ["O", 0.2984, 0.5667, 0.8603]]}, "structure_after_r2scan": {"lattice_angstrom": [[11.43, -0.191, 0.115], [-0.191, 11.635, 0.008], [0.115, 0.008, 11.497]], "sites_fractional": [["O", 0.5214, 0.8911, 0.6456], ["O", 0.7739, 0.0343, 0.978], ["O", 0.0792, 0.3677, 0.8066], ["O", 0.9789, 0.5177, 0.931], ["La", 0.6787, 0.8722, 0.0393], ["P", 0.9607, 0.4166, 0.847], ["O", 0.1105, 0.3663, 0.1131], ["La", 0.3743, 0.8837, 0.4719], ["La", 0.8644, 0.1439, 0.4066], ["O", 0.9285, 0.559, 0.4709], ["O", 0.3202, 0.2219, 0.8799], ["La", 0.7735, 0.0259, 0.7673], ["O", 0.8649, 0.8159, 0.156], ["O", 0.1636, 0.8664, 0.4475], ["O", 0.4078, 0.8176, 0.8207], ["La", 0.0226, 0.9148, 0.6008], ["P", 0.5284, 0.8207, 0.7578], ["O", 0.282, 0.1551, 0.4567], ["La", 0.217, 0.7153, 0.7808], ["P", 0.8451, 0.9044, 0.2531], ["O", 0.6178, 0.5687, 0.1266], ["O", 0.3553, 0.9514, 0.2799], ["La", 0.189, 0.5549, 0.0508], ["O", 0.827, 0.4027, 0.1502], ["La", 0.8321, 0.6798, 0.7569], ["La", 0.6696, 0.355, 0.8425], ["P", 0.271, 0.6008, 0.5356], ["O", 0.5445, 0.3924, 0.6607], ["La", 0.5862, 0.194, 0.5671], ["O", 0.7438, 0.6606, 0.523], ["O", 0.2694, 0.6961, 0.1799], ["O", 0.4965, 0.7743, 0.0719], ["O", 0.2256, 0.1961, 0.1711], ["La", 0.5458, 0.5613, 0.5466], ["La", 0.6416, 0.3951, 0.2486], ["La", 0.1041, 0.732, 0.298], ["P", 0.799, 0.5702, 0.4399], ["O", 0.524, 0.755, 0.4198], ["La", 0.5307, 0.0719, 0.2519], ["O", 0.1895, 0.2432, 0.6392], ["O", 0.8814, 0.3168, 0.8976], ["La", 0.686, 0.8725, 0.4883], ["La", 0.9741, 0.4279, 0.2892], ["La", 0.4582, 0.6554, 0.2463], ["La", 0.5176, 0.5995, 0.9488], ["O", 0.7139, 0.1991, 0.2744], ["O", 0.0238, 0.7728, 0.765], ["O", 0.4597, 0.0486, 0.0385], ["O", 0.2187, 0.9842, 0.9082], ["O", 0.4945, 0.4917, 0.3676], ["O", 0.8824, 0.8636, 0.374], ["O", 0.4851, 0.4082, 0.9027], ["O", 0.0273, 0.0643, 0.4764], ["O", 0.747, 0.0783, 0.5651], ["O", 0.6092, 0.8926, 0.8395], ["La", 0.151, 0.0357, 0.3181], ["La", 0.4224, 0.052, 0.8439], ["O", 0.3595, 0.4629, 0.1459], ["O", 0.1506, 0.6, 0.5969], ["La", 0.8264, 0.5929, 0.0785], ["O", 0.7929, 0.598, 0.3099], ["O", 0.9048, 0.0204, 0.2233], ["O", 0.4702, 0.2578, 0.2591], ["O", 0.1615, 0.7449, 0.969], ["O", 0.6333, 0.2784, 0.0368], ["O", 0.3258, 0.4813, 0.5545], ["O", 0.0225, 0.5936, 0.1747], ["O", 0.2308, 0.031, 0.6393], ["O", 0.5765, 0.7005, 0.7397], ["O", 0.6103, 0.1594, 0.7617], ["O", 0.0503, 0.1697, 0.0364], ["O", 0.9176, 0.3167, 0.4658], ["O", 0.3913, 0.1775, 0.6433], ["O", 0.8258, 0.7701, 0.9346], ["O", 0.1393, 0.4169, 0.3969], ["O", 0.7208, 0.4596, 0.4592], ["La", 0.125, 0.1475, 0.8399], ["La", 0.0143, 0.8746, 0.9606], ["O", 0.2726, 0.6323, 0.4066], ["O", 0.0191, 0.2194, 0.2438], ["O", 0.8996, 0.4618, 0.7363], ["La", 0.3217, 0.3772, 0.3377], ["O", 0.121, 0.8937, 0.1769], ["La", 0.8178, 0.2004, 0.0863], ["La", 0.3073, 0.879, 0.0794], ["P", 0.1043, 0.2376, 0.1378], ["La", 0.3516, 0.3829, 0.7552], ["O", 0.9795, 0.0197, 0.7866], ["O", 0.3511, 0.6897, 0.5997], ["O", 0.7086, 0.9226, 0.2603], ["O", 0.5344, 0.0267, 0.4476], ["La", 0.0471, 0.4018, 0.5775], ["O", 0.707, 0.5509, 0.8887], ["O", 0.8127, 0.859, 0.6524], ["P", 0.2698, 0.1495, 0.589], ["La", 0.4233, 0.2813, 0.0541], ["O", 0.3018, 0.5565, 0.861]]}, "run_times": ["r²SCAN and HSE06 on the channel's crystal in our DFT code (8 atoms): 8 s on 16 vCPUs (Intel Xeon).", "melt, quench and vibrations of the glass with PET-MAD, 6 runs (97 atoms): 1,382 to 1,600 s each on 4 vCPUs (Intel Xeon).", "r²SCAN relaxation of the glass in our DFT code, 6 runs (97 atoms): 330 to 1,304 s each on 16 vCPUs (Intel Xeon).", "levels of the glass in our DFT code, once with HSE06 and twice with dielectric-dependent PBE0, 6 runs (97 atoms): 269 to 542 s each on 16 vCPUs (AMD EPYC, Intel Xeon).", "melt and quench of the insulator on the channel with PET-MAD, 10 runs (272 atoms): 745 to 1,387 s each on 16 vCPUs (AMD EPYC, Intel Xeon).", "r²SCAN relaxation of the stack in our DFT code, 10 runs (368 atoms): 270 to 1,021 s each on 16 vCPUs (AMD EPYC, Intel Xeon)."]}